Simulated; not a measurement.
{"film": "amorphous In–Ga–Zn oxide (In:Ga:Zn = 1:3:2)", "defect": "a proton", "series": "Protons in whole cells of amorphous In–Ga–Zn oxides, from film to film", "method": "Plane-wave PAW DFT in our DFT code, at the one k-point (¼, ¼, ¼) and at the film's own fixed lattice. r²SCAN found the structures, with the middle of a smooth cutoff at 330 eV in the searches and then at 540 eV. HSE06, DD-PBE0 and HISS are single points at those structures, at 510 eV. DD-PBE0 has 1/ε∞ = 0.294 of exact exchange, by the film's calculated ε∞, and HISS is a double range-separated hybrid. An even number of electrons was relaxed without spin, and then tested for a lower magnetic state in r²SCAN, but not in the hybrids. \"HSE06, relaxed\" has each structure converged again in HSE06. The search alone was at the k-point (½, ½, ½). A site is named by the metals about its O in the perfect film. The proton was relaxed from three starts on every O, and from more on the lower ones, with no anneal of the film. The hydride was relaxed in holes throughout the cell, and again about the lowest. A minimum or a hop wasn't kept if its atoms that move over 0.5 Å are 20 or more, and form a chain across the cell, and so join their own images. A glass can relax for good when it's disturbed. So at low or limiting minima the defect was undone and the film relaxed, and any gain of over 0.05 eV was added back there, and at each minimum that is nearer to that film than to the first. That test can miss a gain, so a low site may still owe some of its depth to one. It can also find a gain that a form hadn't taken, which puts that form too high. H⁻ was also searched at a few single sites of the same cell, at (¼, ¼, ¼) and with its hops. The lowest of those forms count too where, after tests for a chain and for a gain, they lie clearly under the others in r²SCAN or in a hybrid's single point. At −1, H was also searched throughout the cell as a hydroxyl beside two electrons that metals trap, mostly by drawing two metals together as the O between them made way. That search was at (¼, ¼, ¼), and passed over any form whose undoing left the glass itself lower. Each such form has its own correction for images. It had no hops, so how fast it arises is unknown. Hops between those minima were then tried in rounds, the likeliest to carry the flow first, by nudged elastic bands or from guessed saddles, and each saddle was converged and relaxed down both sides. It gets the lesser of their gains, and lies no lower than either. A converged elastic band also joins its own ends, at its top, and a low one that failed to was run longer, with twice the images. A band can step over a narrow saddle or a gain, or pass through a minimum or a hop that spans the cell, and so may join its ends too low. The search paired only minima whose O lie within 3.5 Å in the perfect film, and tried at most two hops between two O. But the film can shift two O together, so a last stage also allowed pairs whose O lie further apart, and any hop that was guessed to be low. It tried those that were likely to lower the way across, in up to six rounds. The long-range barrier is the top of the lowest way that was found from a site to its own periodic image, over the cell's lowest site, without the zero-point energy. The diffusivity D is that of one defect in equilibrium on the whole periodic network, as the mean of three axes. The search aims at the lowest way in any direction, so D is often that of one channel, which repeats from cell to cell. Rates are from harmonic transition-state theory with quantum modes and no thermal expansion, times Skodje and Truhlar's tunnelling factor for a parabolic barrier. A prefactor is one saddle's rate divided by exp(−barrier/kT), so it includes the zero-point energy, which the barrier leaves out. Every method's rate has r²SCAN's prefactor, in which any other mode within 15 cm⁻¹ of zero counts as 15. The modes are the whole cell's, at the search's settings. A site's share of the time includes its vibrations' free energy, and a rate from the lowest site counts only for that site's share. Only the sites and saddles that matter most were converged at 540 eV, and have their own hybrids and modes. The rest keep the search's energies, moved as those moved on average, though a hybrid can reorder them by a few tenths of an eV. A linear fit of ours, of the hybrids' energies to interatomic distances, then picked any further minima of charge +1 that a hybrid might put under the lowest, and up to three of those were converged too. One was passed over if it lay in another relaxed film, or if its own or a neighbour's undoing showed a gain in r²SCAN, or by that fit one of over half its depth in a hybrid. No value is the fit's. It also picked saddles to converge, where their assumed heights made a hybrid's way across seem too low or too high. A step's free energy is never taken as lower than that of either end. Where unconverged minima more than halved D in that way, the weightiest were converged too. A missed hop would make D too low, and a missed deeper site too high. A real film also has rarer and deeper sites than one cell, and other defects that trap, so fewer defects should move more slowly there. A formation energy has the Fermi level at the same method's conduction edge, with the atoms at rest, counts O from ½O₂ and H from ½H₂, and has Kumagai and Oba's correction for a charge's images, as the mean over the cell's converged structures at that charge. The level is the Fermi level at which the lowest forms that were found at the two charges tie, wherever they lie in the cell. It's counted from that edge, so one in the gap is negative. D at the edge is for the Fermi level at the conduction edge, if the proton freely becomes the cell's lowest hydride or, where that was searched, its lowest hydroxyl beside two trapped electrons, which are assumed not to move. It counts H's own three modes in each. A hydride can in fact hop, which may raise it by several decades where the (+1/−1) level is in the gap, while a lower form at −1 would lower it. In, Ga and Zn count as bonded to O within 2.65, 2.35 and 2.5 Å, and to H within 2.45, 2.2 and 2.25. A bond to O is broken or made if it passes that by 0.15 Å on both sides.", "film's_making": "The film is modelled by 8 cubic, periodic and stoichiometric cells of 168 atoms, with no surface and no hydrogen of their own. A learned potential cooled each from a melt, at 10 K/ps from 1,900 to 700 K, at no pressure. r²SCAN relaxed the cells to zero pressure, though a cube keeps a shear stress of about 1 GPa, and aged them: it put a vacancy (neutral, and +2) or a proton at each O, or a hydride beside each metal atom, relaxed, undid that and relaxed again, and kept any form that was over 0.04 eV lower with no O–O or metal–metal bond. A wider search can still find lower ones. A sputtered or ALD film isn't made so, and its structure may differ.", "known_errors": "In six cells of different compositions, r²SCAN's search went on with more starts at every O and about 70% more hops, but within its limits on which minima it pairs. That moved the barrier by at most 0.04 eV (3%), and D at 300 °C by at most 0.4 of a decade. An anneal by a learned potential, of 32 ps at up to 900 K, then led to a deeper site in two, by 0.12 and 0.18 eV (9 and 15% of the barrier, and about a decade in D), or in all six, by up to 0.5, if changes that span the cell count. In 14 cells the lowest site and the two weightiest saddles were converged again in a cell eight times as large, in r²SCAN at the lower cutoff and with no new search. The heights of 27 saddles moved by 0.12 eV (root mean square; 9% of the mean barrier), and by up to 0.3, while 1 didn't converge. None of those cells was of lowered density. Some of a site's depth in a hybrid may be a gain of the film's that r²SCAN lacks. The remaining tests were of single hops in such films. At the full cutoff and with opposite finite differences, 12 hops' r²SCAN prefactors moved by 0.08 of a decade (root mean square; 20%), but the harmonic approximation itself wasn't tested. At the same structures, 31 r²SCAN barriers differed in VASP by 0.05 eV (root mean square; 6%). Against the RPA at the same structures, 36 barriers of defects with H were on average 12% lower in r²SCAN, and 7 to 8% in HSE06 and DD-PBE0, while HISS's scattered by 12%. For 24 of bare vacancies, the root mean square difference was 5% in HSE06 and DD-PBE0, 10% in r²SCAN and 14% in HISS.", "lab_check": "For H⁺ in crystalline In₂O₃, HSE06's diffusivity at 450 °C was 6 times the measured one, within our bar of 30 times, but its activation energy was 44% (0.21 eV) too high, which misses our bar of 25%. In amorphous InGaZnO₄, HSE06's diffusivity (a geometric mean of eight cells) was off from four measured ones by a factor of 12 (from the logarithms' root mean square), within the bar of 30, being about 12 times too low at 100 °C and 19 times too high at 400. Its activation energy was 54% (0.44 eV) over the slope through those four, which misses the bar of 25%, and the other methods' were 46 to 68% over. The search was widened after the first comparison, in which HSE06 had a factor of 14 and 61%. The four are from one study, by way of a later paper's figure, of films rich in H whose ratio we took to be 1:1:1, and don't lie on one line: deuterium's slope up to 200 °C is 0.89 eV, and H's from 300 °C is 1.29. In crystalline ZnO, where we set no bar as measured slopes disagree, HSE06's diffusivity at 300 °C was about 85 times two measured ones, which traps may lower. Models of films' anneals and transistors' drift that were built on like calculations have missed their tests against measurements.", "cell": {"name": "cell 2", "atoms": "In12 Ga36 Zn24 O96", "side_Å": 12.81, "film's_density_g/cm³": 5.48, "defects_per_cm³": "5e+20"}, "search": "432 relaxations and 361 tried hops (1 of them in the last stage) gave 302 minima and 316 saddles that were kept. Of those, 6 sites and 8 tops were converged at 540 eV and kept, which in r²SCAN at 300 °C have 98% of the defect's time and 63% of the resistance. The main ones are given.", "lowest_sites": [{"site": "O 134 (In2Ga)", "hydrogen": [{"nearest_O_Å": 1.001, "next_O_Å": 1.74, "between_those_O_Å": 2.72, "nearest_O's_metals": "Ga at 2.16 Å (5 O), In at 2.23 Å (5 O), In at 2.41 Å (6 O)", "Bader_charge_e": 0.62}], "film's_change": {"furthest_move": "O by 0.39 Å"}, "over_the_lowest_eV": {"r²SCAN": 0.0, "HSE06": 0.0, "DD-PBE0": 0.0, "HISS": 0.0, "HSE06, relaxed": 0.0}, "share_of_the_defect's_time_in_r²SCAN": {"100 °C": "77%", "400 °C": "52%"}}, {"site": "O 89 (InZn2)", "hydrogen": [{"nearest_O_Å": 1.0, "next_O_Å": 1.53, "between_those_O_Å": 2.53, "nearest_O's_metals": "Zn at 2.00 Å (4 O), Zn at 2.06 Å (4 O), In at 2.26 Å (5 O)", "Bader_charge_e": 0.62}], "film's_change": {"furthest_move": "O by 0.87 Å", "move_over_0.5_Å": "1 O and 1 Ga", "bonds_broken": "1 Ga–O", "bonds_made": "2 Ga–O"}, "over_the_lowest_eV": {"r²SCAN": 0.05, "HSE06": 0.03, "DD-PBE0": 0.03, "HISS": 0.09, "HSE06, relaxed": 0.04}, "share_of_the_defect's_time_in_r²SCAN": {"100 °C": "12%", "400 °C": "16%"}}], "lowest_way_across_in_r²SCAN": {"steps": 16, "sites": "O 74 (InGa2), O 159 (GaZn2), O 130 (Ga2Zn), O 102 (InGa2), O 122 (InGaZn), O 85 (GaZn3), O 87 (Ga2Zn2), O 131 (InGaZn2), O 74 (InGa2)"}, "limiting_steps": [{"step": "the proton moves to another O, with its O–H bond whole at the top", "top": "a saddle", "sites": ["InGaZn2", "InGa2"], "H_moves_Å": 1.28, "film's_change": {"furthest_move": "O by 0.47 Å", "bonds_broken": "1 Ga–O", "bonds_made": "1 Zn–O"}, "hydrogen": [{"nearest_O_Å": 1.068, "next_O_Å": 1.49, "between_those_O_Å": 2.51, "nearest_O's_metals": "Ga at 1.94 Å (4 O), Ga at 2.00 Å (5 O), In at 2.24 Å (5 O)", "Bader_charge_e": 0.62}], "atoms_within_3.5_Å_of_the_moving_H_xyz": "H 0.00 0.00 0.00; O 0.05 1.04 0.25; O 0.37 -1.44 0.00; Ga 0.34 0.57 2.10; In 1.46 1.42 -1.45; Zn 0.07 -1.64 -1.91; Ga -1.05 -2.01 1.16; O -1.18 -0.48 2.25; O -1.60 -0.65 -2.05; O 2.03 -0.06 1.97; Ga -1.20 2.58 0.07; O 2.93 0.21 -0.77; O 0.86 0.03 -2.92; In 2.78 -1.49 0.46; O 0.03 3.00 -1.47; Ga -3.11 -1.08 -1.17; O -2.33 2.13 1.51", "imaginary_wavenumber_cm⁻¹": 202, "over_the_lowest_site_eV": {"r²SCAN": 1.33, "HSE06": 1.38, "DD-PBE0": 1.39, "HISS": 1.45, "HSE06, relaxed": 1.38}, "prefactor_from_r²SCAN's_lowest_site_THz": {"100 °C": 51.0, "200 °C": 36.0, "300 °C": 29.0, "400 °C": 25.0}, "share_of_the_network's_resistance_in_r²SCAN": {"100 °C": "34%", "400 °C": "6%"}, "sets_the_barrier_in": ["r²SCAN", "HSE06", "DD-PBE0", "HISS", "HSE06, relaxed"]}, {"step": "the proton turns on its O", "top": "a saddle", "sites": ["GaZn2"], "H_moves_Å": 2.58, "film's_change": {"furthest_move": "Zn by 0.92 Å", "move_over_0.5_Å": "1 Zn and 1 O", "bonds_broken": "1 Zn–O", "bonds_made": "1 Zn–O"}, "hydrogen": [{"nearest_O_Å": 0.966, "next_O_Å": 2.24, "between_those_O_Å": 3.08, "nearest_O's_metals": "Ga at 1.92 Å (4 O), Zn at 1.98 Å (4 O)", "Bader_charge_e": 0.54}], "atoms_within_3.5_Å_of_the_moving_H_xyz": "H 0.00 0.00 0.00; O 0.54 -0.62 0.51; Zn -1.97 0.09 -0.67; O -1.46 1.69 0.15; Ga 2.30 0.09 0.19; Zn 0.44 -2.49 -0.14; O -0.96 -0.35 -2.45; O 2.02 1.27 1.71; In 0.28 2.69 1.16; O 2.44 0.92 -1.45; O -2.31 -1.78 -0.67; O 2.03 -2.09 -1.17; Zn -1.28 0.52 3.08; O -2.57 -0.71 2.26", "imaginary_wavenumber_cm⁻¹": 382, "over_the_lowest_site_eV": {"r²SCAN": 1.42, "HSE06": 1.48, "DD-PBE0": 1.49, "HISS": 1.55, "HSE06, relaxed": 1.48}, "prefactor_from_r²SCAN's_lowest_site_THz": {"100 °C": 180.0, "200 °C": 180.0, "300 °C": 190.0, "400 °C": 190.0}, "share_of_the_network's_resistance_in_r²SCAN": {"100 °C": "30%", "400 °C": "16%"}}, {"step": "the proton moves to another O", "top": "a saddle", "sites": ["InGaZn", "InGaZn"], "H_moves_Å": 1.17, "film's_change": {"furthest_move": "O by 0.50 Å"}, "hydrogen": [{"nearest_O_Å": 1.211, "next_O_Å": 1.24, "between_those_O_Å": 2.38, "nearest_O's_metals": "Ga at 1.84 Å (4 O), In at 2.13 Å (5 O), Zn at 2.41 Å (5 O)", "Bader_charge_e": 0.59}], "atoms_within_3.5_Å_of_the_moving_H_xyz": "H 0.00 0.00 0.00; O 0.40 -0.79 -0.82; O -0.64 0.33 1.00; In -0.87 -1.84 0.54; O 0.44 1.78 -1.47; Ga 0.04 0.16 -2.36; Ga 0.64 0.10 2.50; Zn -2.22 1.28 0.46; O 0.87 -1.69 1.78; O 2.24 0.69 1.22; Ga 1.76 1.98 -0.12; Zn 2.40 -1.27 0.42; O -2.60 -2.12 -0.43", "imaginary_wavenumber_cm⁻¹": 888, "over_the_lowest_site_eV": {"r²SCAN": 1.29, "HSE06": 1.31, "DD-PBE0": 1.31, "HISS": 1.35, "HSE06, relaxed": 1.32}, "prefactor_from_r²SCAN's_lowest_site_THz": {"100 °C": 35.0, "200 °C": 19.0, "300 °C": 13.0, "400 °C": 10.0}, "share_of_the_network's_resistance_in_r²SCAN": {"100 °C": "4%", "400 °C": "9%"}}], "long-range_barrier_eV": {"r²SCAN": 1.33, "HSE06": 1.38, "DD-PBE0": 1.39, "HISS": 1.45, "HSE06, relaxed": 1.38}, "its_range_across_methods": {"eV": 0.11, "percent_of_their_mean": 8}, "that_barrier_plus_the_lowest_site's_formation_energy_eV": {"r²SCAN": 0.42, "HSE06": 0.69, "DD-PBE0": 1.18, "HISS": 1.14, "HSE06, relaxed": 0.72}, "level_(+1/−1)_between_the_lowest_forms,_with_H⁻_alone_at_−1,_from_the_conduction_edge_eV": {"r²SCAN": 0.66, "HSE06": 0.51, "DD-PBE0": 0.04, "HISS": 0.15, "HSE06, relaxed": 0.49}, "that_level_with_the_lower_of_H⁻_and_a_hydroxyl_beside_two_trapped_electrons_eV": {"r²SCAN": 0.66, "HSE06": 0.46, "DD-PBE0": -0.01, "HISS": 0.13, "HSE06, relaxed": 0.43}, "methods_agree_on_that_one's_sign": false, "diffusivity": {"100 °C": {"log10_of_D_in_cm²/s": {"r²SCAN": -18.5, "HSE06": -19.1, "DD-PBE0": -19.3, "HISS": -19.6, "HSE06, relaxed": -19.2}, "range_in_decades": 1.1, "log10_of_D_at_the_edge": {"r²SCAN": -18.5, "HSE06": -19.1, "DD-PBE0": -20.3, "HISS": -19.6, "HSE06, relaxed": -19.2}, "proton's_over_deuteron's_in_r²SCAN": 1.7}, "200 °C": {"log10_of_D_in_cm²/s": {"r²SCAN": -14.8, "HSE06": -15.2, "DD-PBE0": -15.3, "HISS": -15.6, "HSE06, relaxed": -15.3}, "range_in_decades": 0.8, "log10_of_D_at_the_edge": {"r²SCAN": -14.8, "HSE06": -15.2, "DD-PBE0": -16.2, "HISS": -15.6, "HSE06, relaxed": -15.3}, "proton's_over_deuteron's_in_r²SCAN": 1.6}, "300 °C": {"log10_of_D_in_cm²/s": {"r²SCAN": -12.4, "HSE06": -12.7, "DD-PBE0": -12.8, "HISS": -13.0, "HSE06, relaxed": -12.7}, "range_in_decades": 0.6, "log10_of_D_at_the_edge": {"r²SCAN": -12.4, "HSE06": -12.7, "HISS": -13.0, "HSE06, relaxed": -12.7}, "proton's_over_deuteron's_in_r²SCAN": 1.6}, "400 °C": {"log10_of_D_in_cm²/s": {"r²SCAN": -10.7, "HSE06": -10.9, "DD-PBE0": -11.0, "HISS": -11.2, "HSE06, relaxed": -11.0}, "range_in_decades": 0.5, "log10_of_D_at_the_edge": {"r²SCAN": -10.7, "HSE06": -10.9, "DD-PBE0": -11.7, "HISS": -11.2, "HSE06, relaxed": -11.0}, "proton's_over_deuteron's_in_r²SCAN": 1.5}}, "Arrhenius_fit_of_D": {"activation_energy_eV": {"r²SCAN": 1.31, "HSE06": 1.36, "DD-PBE0": 1.38, "HISS": 1.4, "HSE06, relaxed": 1.37}, "log10_of_D0_in_cm²/s": {"r²SCAN": -0.9, "HSE06": -0.7, "DD-PBE0": -0.7, "HISS": -0.7, "HSE06, relaxed": -0.7}}, "notes": ["The defect was undone at 63 minima of charge +1, and the film gained under 0.05 eV at each."], "run_times": ["rough r²SCAN relaxations of a search, in our DFT code, 69 runs (168 atoms): 38 to 191 s each on 4 vCPUs (AMD EPYC, Intel Xeon).", "rough r²SCAN searches for saddles, from guesses or nudged elastic bands, with their descents, in our DFT code, 120 runs (169 atoms): 783 to 4,455 s each on 4 vCPUs (AMD EPYC, Intel Xeon).", "rough r²SCAN nudged elastic bands with twice the images, and their saddles and descents, in our DFT code (169 atoms): 911 s on 8 vCPUs (AMD EPYC).", "rough r²SCAN searches for saddles, from guesses or nudged elastic bands, with their descents, in our DFT code (169 atoms): 256 s on 8 vCPUs (Intel Xeon).", "r²SCAN relaxation and single point, in our DFT code, 4 runs (169 atoms): 13 to 23 s each on one H200.", "single points in HSE06, DD-PBE0, HISS, with the search for lower states, in our DFT code, 14 runs (169 atoms): 36 to 56 s each on one H200.", "HSE06 relaxation and single point, in our DFT code (169 atoms): 22 s on one H100.", "the whole cell's rough r²SCAN force constants, by finite differences, in our DFT code, 14 runs (169 atoms): 116 to 155 s each on one H200.", "r²SCAN relaxation and single point, in our DFT code, 2 runs (169 atoms): 14 s each on one H100.", "HSE06 relaxation and single point, in our DFT code, 5 runs (169 atoms): 21 to 38 s each on one H200.", "r²SCAN saddle search and single point, in our DFT code, 6 runs (169 atoms): 14 to 28 s each on one H200.", "HSE06 saddle search and single point, in our DFT code, 8 runs (169 atoms): 26 to 40 s each on one H200.", "r²SCAN saddle search and single point, in our DFT code, 2 runs (169 atoms): 14 to 16 s each on one H100.", "the molecule H₂ in each method, in our DFT code (2 atoms): 68 s on one H200."]}